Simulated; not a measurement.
{"step": "BCl3* → BCl2* + Cl*", "face": "Cu(111)", "about": "Part of a network of reactions for the thermal atomic layer deposition of Cu on itself. The slab was cut from the crystal at rev-vdW-DF2's lattice (a = 3.608 Å), and is 6.2 Å thick, with its lowest 50% of atoms held. In rev-vdW-DF2's tests of this slab with Cl, CO and an adatom, a finer k-mesh than the energies' moved an energy of adsorption by up to 0.02 eV (1.4%), a wider cell (where the site was the same) by 0.03 eV (2.2%), and more held layers by 0.04 eV (3.0%), where the percentages are of those energies' mean size.", "method": "Plane-wave PAW DFT in our DFT code. rev-vdW-DF2 made the structures and vibrations, from starts that learned potentials proposed, and r²SCAN+rVV10, optB88-vdW and RPBE are single points on those structures. optB88-vdW is close kin to rev-vdW-DF2, so their agreement shows little, and RPBE has no dispersion, so it binds large fragments too weakly. A star marks what is adsorbed. Each fragment is alone in its cell on a clean face, where a film that grows is crowded and rough. Energies are electronic, with no zero-point energy unless they say so. The slab is Cu64, with its lowest 32 atoms held, in a cell of 0.90 nm² by 22.5 Å, with a dipole correction. Its k-mesh is 2×2 shifted for structures and 4×4 shifted for energies, which are extrapolated from a Gaussian smearing of 0.2 eV. Each energy had a search for lower electronic states. rev-vdW-DF2's also tested for a magnet, and the other methods have spin only where it found one. Wavenumbers are with the slab held still, so by the reduced mass the stretch of a bond to one of its atoms is too low, by up to about half where that atom is much the lighter. Reactants and products are each at their lowest found, and apart, from runs that aren't among those timed here. Free molecules and solids were relaxed in rev-vdW-DF2 too, in cells and meshes of their own, and each method has one cutoff for them and the slab. Atoms count as bonded within 1.22 times the sum of their covalent radii plus 0.1 Å, and hollows of different stacking aren't told apart.", "search": "The learned potential PET-MAD began 18 scans and 40 guesses with the bonds half made, and refined the lowest, which it also tried at 24 other places. Another learned potential climbed from 32 copies of the lowest tops. DFT tried 3 of the lowest paths, and a lower one may exist. Moves between sites and conformers are taken to be faster than the step. One calculator jumped between all these structures, which is the likely cause of any warning on its trajectory's energy.", "known_errors": ["Against 15 barriers of small molecules on Ru, Rh, Ir and NiAl, derived from measurements (three are those of functionals that match molecular beams, one of them RPBE), the mean absolute error was 0.41 eV (46% of the mean size) in rev-vdW-DF2, 0.50 (55%) in r²SCAN+rVV10, 0.35 (39%) in optB88-vdW and 0.16 (18%) in RPBE. On average rev-vdW-DF2 put the 7 from the gas 0.56 eV (77%) too low, the 5 splittings on the surface 0.29 eV (31%) too low and the 3 recombinations 0.28 eV (22%) too high. In rev-vdW-DF2, 29 differences between them of over 0.2 eV (0.87 on average) were 58% off, and 86% had the right sign. So rev-vdW-DF2 missed our pass mark (0.2 eV and 25%, with differences under 50% off and 85% right in sign). RPBE met it. Trends between faces are barely tested. No measured case had a halogen, a precursor or a large ligand, or was on Mo or a silicide.", "A random 162 steps were searched again on PET-MAD alone, about three times as hard and from another seed. In rev-vdW-DF2 its top was over 0.1 eV lower (about 14% of a typical barrier) in 24, and that much higher in 11. Only 10 of the lower ones were converged saddles that lead to the products, and those were at most 0.5 eV lower.", "As a test of the program alone, VASP made r²SCAN+rVV10 single points on the same structures for 1099 steps of smaller fragments without spin. Its barriers differed from our DFT code's by a mean 0.004 eV (0.6% of their mean size), and by at most 0.03."], "outcome": "The top is a saddle that was converged on DFT's forces, with a negative curvature along its mode. DFT relaxations from its two sides gave the structures before and after it. Those could stop at 0.05 eV/Å, so either may be a shelf and no true minimum.", "top_above_the_reactants_eV": {"rev-vdW-DF2": 0.19, "r²SCAN+rVV10": 0.18, "optB88-vdW": 0.18, "RPBE": 0.23, "range": "0.05 eV, 26% of their mean size (0.01 eV without RPBE)"}, "top_above_the_free_molecule_eV": {"rev-vdW-DF2": -0.22, "r²SCAN+rVV10": -0.63, "optB88-vdW": -0.22, "RPBE": 0.95, "range": "1.58 eV, 313% of their mean size (0.41 eV without RPBE)", "signs": "differ, but only by RPBE's"}, "reaction_energy_eV": {"rev-vdW-DF2": -0.26, "r²SCAN+rVV10": -0.36, "optB88-vdW": -0.28, "RPBE": -0.29, "range": "0.10 eV, 34% of their mean size (0.10 eV without RPBE)", "signs": "agree"}, "rates": {"about": "By transition-state theory, at kT/h over the highest in free energy of the top and the two sides, with no tunnelling, diffusion or count of equivalent paths. Where two fragments meet, a constant is per site, and is to be multiplied by both coverages. The adsorbate's atoms vibrate harmonically on a rigid slab, with imaginary modes and those under 50 cm⁻¹ raised to that, which understates the entropy of what is loosely bound.", "°C": [200, 300, 400], "forward": {"rev-vdW-DF2_zero_point_change_to_the_top_eV": -0.02, "rev-vdW-DF2_prefactor_over_the_top_at_300_°C_per_s": "8.2e+12", "log10_rate_constant_per_s": {"rev-vdW-DF2": [11.1, 11.4, 11.7], "r²SCAN+rVV10": [11.2, 11.5, 11.8], "optB88-vdW": [11.2, 11.5, 11.7], "RPBE": [10.7, 11.1, 11.4], "range": [0.5, 0.4, 0.4], "range_without_RPBE": [0.1, 0.1, 0.1]}}, "backward": {"rev-vdW-DF2_zero_point_change_to_the_top_eV": -0.01, "rev-vdW-DF2_prefactor_over_the_top_at_300_°C_per_s": "2.4e+12", "log10_rate_constant_per_s": {"rev-vdW-DF2": [7.6, 8.5, 9.1], "r²SCAN+rVV10": [6.8, 7.7, 8.4], "optB88-vdW": [7.5, 8.4, 9.0], "RPBE": [7.0, 7.9, 8.6], "range": [0.8, 0.8, 0.7], "range_without_RPBE": [0.8, 0.8, 0.7]}}, "from_the_gas": {"about": "Of an ideal gas that is trapped at every collision, and then either leaves or takes this step, on 15 sites a nm².", "collisions_per_site_and_s_at_10_Pa": [7500.0, 6800.0, 6300.0], "log10_chance_per_collision": {"rev-vdW-DF2": [-1.0, -1.2, -1.4], "r²SCAN+rVV10": [0.0, 0.0, 0.0], "optB88-vdW": [-1.0, -1.2, -1.4], "RPBE": [-13.4, -11.5, -10.1], "range": [13.4, 11.5, 10.1], "range_without_RPBE": [1.0, 1.2, 1.4]}}}, "in_rev-vdW-DF2": {"apart": {"BCl3*": "Cl to 1 Cu (×3); B to 3 Cu", "Cl*": "Cl to 3 Cu", "BCl2*": "B to 2 Cu"}, "along_the_path": {"before": {"eV_against_the_top_on_the_structures_mesh": -0.2, "parting_B2–Cl3_Å": 1.86, "bonded": "Cl to 1 Cu (×3); B to 3 Cu"}, "top": {"eV_against_the_top_on_the_structures_mesh": 0.0, "parting_B2–Cl3_Å": 2.25, "bonded": "Cl to 1 Cu; B to 2 Cu; Cl to 2 Cu"}, "after": {"eV_against_the_top_on_the_structures_mesh": -0.34, "parting_B2–Cl3_Å": 3.28, "bonded": "B to 3 Cu; Cl to 3 Cu"}}, "at_the_top": {"bonds_to_the_slab_Å": {"Cl1–Cu(s)": [2.6], "B2–Cu(s)": [2.11, 2.3], "Cl3–Cu(s)": [2.42, 2.67]}, "own_bonds_Å": {"Cl1–B2": 1.83, "B2–Cl3": 2.25, "B2–Cl4": 1.82}, "bader_charge_e": -0.63, "bader_charges_e": {"Cl1": -0.64, "B2": 1.13, "Cl3": -0.47, "Cl4": -0.65}, "work_function_eV": {"clean": 5.02, "with_it": 5.13}, "d_band_centre_of_the_bonded_atoms_when_clean_eV": -2.44, "largest_move_of_a_slab_atom_Å": 0.09, "wavenumbers_cm-1": "191i 21 34 54 75 133 165 175 242 310 626 698", "structure_Å": "Cl1 0.00 0.00 2.63; B2 1.31 -0.99 1.82; Cl3 3.14 0.28 2.12; Cl4 1.71 -2.51 2.73; Cu(s) -0.44 -0.21 0.08; Cu(s) 0.86 -2.41 0.07; Cu(s) 2.11 -0.26 0.00; Cu(s) 4.71 -0.23 0.02"}}, "notes": ["In RPBE the reactant lies above the free molecule at this structure, so that method's rates here mean little.", "No barrier was sought between the gas and its adsorbed state."], "run_times": ["a search for a fragment's poses with the learned potential PET-MAD (68 atoms): 272 s on 16 vCPUs (AMD EPYC).", "a search for a step's saddles with the learned potential PET-MAD (68 atoms): 479 s on 16 vCPUs (AMD EPYC).", "rev-vdW-DF2 search for a saddle and its ends in our DFT code, with the learned potential PET-MAD choosing the steps (68 atoms): 551 s on 16 vCPUs (AMD EPYC).", "rev-vdW-DF2 relaxation of a slab in our DFT code (64 atoms): 33 s on 16 vCPUs (AMD EPYC).", "rev-vdW-DF2 single point on a slab in our DFT code, with a search for lower electronic states, 3 runs (64 to 68 atoms): 61 to 1,054 s each on 16 vCPUs (AMD EPYC, Intel Xeon).", "r²SCAN+rVV10 single point on a slab in our DFT code, with a search for lower electronic states, 2 runs (64 to 68 atoms): 156 to 317 s each on 16 vCPUs (AMD EPYC, Intel Xeon).", "optB88-vdW single point on a slab in our DFT code, with a search for lower electronic states, 2 runs (64 to 68 atoms): 51 to 62 s each on 16 vCPUs (AMD EPYC).", "RPBE single point on a slab in our DFT code, with a search for lower electronic states, 2 runs (64 to 68 atoms): 42 to 49 s each on 16 vCPUs (AMD EPYC).", "searches for saddles and their ends with a learned potential, and not DFT (68 atoms): 11 s on one shared H100.", "rev-vdW-DF2 force constants of an adsorbate by finite differences in our DFT code (68 atoms): 1,277 s on 16 vCPUs (Intel Xeon)."]}